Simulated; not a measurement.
{"formula": "Ag2SeF6", "space_group": "P4_2/mnm", "property": "point defect", "of": {"defect": "Ag vacancy"}, "method": {"name": "HSE06 supercell at one k-point, with the atoms held where r²SCAN left them after a search in PBEsol, and corrected for its size", "program": "VASP 6.6.1, with our DFT code for the band gap and the permittivities, and pydefect 0.10.1 for the correction", "known_error": "This sort of defect wasn't checked systematically, but donors' levels deeper than 0.1 eV were 0.3 eV from measured ones on average, and anion vacancies' 0.5 eV; it binds localised holes less deeply than our study in r²SCAN, by up to 2 eV in the widest gaps."}, "notes": ["The remaining notes are on the crystal's structure and ground state.", "r²SCAN puts Cu's and Ag's filled d levels too high, so such a compound's gap is typically 1 to 2 eV too narrow, and can close."], "caution": "Some of these results are doubtful; see the notes after them.", "structure": {"cell": {"a": 5.258, "c": 10.411}, "sites": [["Ag", "4e", 0, 0, 0.3397], ["Se", "2a", 0, 0, 0], ["F", "4f", 0.2612, 0.2612, 0], ["F", "8j", 0.3211, 0.3211, 0.3626]], "relaxed_in": "r²SCAN", "starting_structure": "a calculated one from the Open Quantum Materials Database"}, "values": {"host_band_gap_eV": 4.18, "stable_charges": [0, -1], "further_charges_may_be_stable": true, "transition_levels": [{"charges": "0/-1", "above_valence_band_eV": 1.48, "below_conduction_band_eV": 2.69}]}, "ground_state": {"method": "r²SCAN", "program": "our DFT code", "energy_above_hull_meV_per_atom": 63, "magnetic_order": "none"}, "notes_on_the_results": {"notes": ["By its imaginary polar vibration the perfect crystal would distort at 0 K, and these numbers are for the undistorted form.", "Charges from +1 to −1 were calculated, in a supercell of 72 atoms whose images lie 10.5 Å apart. There, at one mean-value k-point, away from Γ, VASP relaxed six defect structures with PBEsol, and then, with r²SCAN, the best at each charge that the defect held. A relaxation stops, often at its first step in the second functional, once it is predicted to gain under 4 meV more in the first or 8 meV in the second, and that gain is counted. One that runs out of steps may have up to 50 meV left. The size correction (after Kumagai and Oba) uses a static permittivity taken as over 200. In our DFT code's perturbation theory with r²SCAN a polar vibration is imaginary, at 120i cm⁻¹, so the crystal has no static permittivity of its own, and that vibration is taken as real and very soft.", "VASP then ran HSE06 on two of the defect's structures and on the perfect cell, with the atoms held. Those are the states that were stable in r²SCAN or might become so, and the hybrid hasn't tested any other charge. The valence-band top is the perfect cell's highest level, moved by r²SCAN's step from its k-point to the true top, and the gap of 4.2 eV is HSE06's by our DFT code.", "As the Fermi level rises through the gap, the defect's charge goes from 0 to −1. (0/−1) lies 1.48 eV above the valence-band top and 2.69 eV below the conduction-band bottom. No positive state was found to be stable in the gap (but no starting structure put a second hole into the first one's distortion).", "Counting from the valence-band top, the study from r²SCAN's energies, in the same gap, has (0/−1) at 2.14 eV. That study's energy at a charge of 0 isn't plain r²SCAN's, whose self-interaction tends to spread a carrier. The trapped hole's energy is taken from its orbital, as calculated in the same structure without that carrier.", "At a charge of −1, its 6 nearest F (at first 2.40 to 2.49 Å away) move about 0.1 Å outwards. At a charge of 0, with one unpaired electron and 57% of the atoms' spin on one Ag, its 6 nearest F (at first 2.40 to 2.49 Å away) move by up to 0.3 Å outwards and 0.3 Å inwards.", "At a charge of 0, HSE06 leaves a force of 1.2 eV/Å, net of any in the perfect cell, on an atom, so that state might gain up to some tenths of an eV by relaxing. With self-interaction taken out, the study in r²SCAN traps a hole 2.14 eV from the valence-band top, at a charge of 0. Methods can differ by half an eV or more on such a carrier, even on one structure.", "HSE06 often makes so wide a gap too narrow, by a few tenths of an eV or, in the widest, by over 2 eV, so levels may lie further from one edge or both than is given, and one just inside the true gap may be missed."]}, "run_times": {"this_property": ["Our DFT code, r²SCAN single point, 2 runs (18 atoms): 7 s (36 k-points) and 25 s (128 k-points) on 4 vCPUs (Intel Xeon).", "Our DFT code, HSE06 single point with band energies (18 atoms, 18 k-points, bands at 3 k-points): 31 s on 16 vCPUs (Intel Xeon).", "Our DFT code, r²SCAN single point with band energies (18 atoms, 64 k-points, bands at 4 k-points): 18 s on 4 vCPUs (Intel Xeon).", "Our DFT code, r²SCAN DFPT Γ-point phonons, permittivity and Born charges with their ground state (18 atoms, 36 k-points, further k-points of its own for the field's response): 42 s on 16 vCPUs (Intel Xeon).", "pydefect, finite-size charge corrections, 10 runs: 2 to 3 s each on 4 vCPUs, summing to 23 s.", "Its runs, timed or not, include those on the perfect crystal, and the semilocal search for the defect's structures."]}}